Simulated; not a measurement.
{"film": "amorphous In–Ga–Zn oxide (In:Ga:Zn = 3:1:2)", "defect": "a proton", "series": "Protons in whole cells of amorphous In–Ga–Zn oxides, from film to film", "method": "Plane-wave PAW DFT in our DFT code, at the one k-point (¼, ¼, ¼) and at the film's own fixed lattice. r²SCAN found the structures, with the middle of a smooth cutoff at 330 eV in the searches and then at 540 eV. HSE06, DD-PBE0 and HISS are single points at those structures, at 510 eV. DD-PBE0 has 1/ε∞ = 0.26 of exact exchange, by the film's calculated ε∞, and HISS is a double range-separated hybrid. An even number of electrons was relaxed without spin, and then tested for a lower magnetic state in r²SCAN, but not in the hybrids. \"HSE06, relaxed\" has each structure converged again in HSE06. The search alone was at the k-point (½, ½, ½). A site is named by the metals about its O in the perfect film. The proton was relaxed from three starts on every O, and from more on the lower ones, with no anneal of the film. The hydride was relaxed in holes throughout the cell, and again about the lowest. A minimum or a hop wasn't kept if its atoms that move over 0.5 Å are 20 or more, and form a chain across the cell, and so join their own images. A glass can relax for good when it's disturbed. So at low or limiting minima the defect was undone and the film relaxed, and any gain of over 0.05 eV was added back there, and at each minimum that is nearer to that film than to the first. That test can miss a gain, so a low site may still owe some of its depth to one. It can also find a gain that a form hadn't taken, which puts that form too high. At −1, H was also searched throughout the cell as a hydroxyl beside two electrons that metals trap, mostly by drawing two metals together as the O between them made way. That search was at (¼, ¼, ¼), and passed over any form whose undoing left the glass itself lower. Each such form has its own correction for images. It had no hops, so how fast it arises is unknown. Hops between those minima were then tried in rounds, the likeliest to carry the flow first, by nudged elastic bands or from guessed saddles, and each saddle was converged and relaxed down both sides. It gets the lesser of their gains, and lies no lower than either. A converged elastic band also joins its own ends, at its top, and a low one that failed to was run longer, with twice the images. A band can step over a narrow saddle or a gain, or pass through a minimum or a hop that spans the cell, and so may join its ends too low. The search paired only minima whose O lie within 3.5 Å in the perfect film, and tried at most two hops between two O. But the film can shift two O together, so a last stage also allowed pairs whose O lie further apart, and any hop that was guessed to be low. It tried those that were likely to lower the way across, in up to six rounds. The long-range barrier is the top of the lowest way that was found from a site to its own periodic image, over the cell's lowest site, without the zero-point energy. The diffusivity D is that of one defect in equilibrium on the whole periodic network, as the mean of three axes. The search aims at the lowest way in any direction, so D is often that of one channel, which repeats from cell to cell. Rates are from harmonic transition-state theory with quantum modes and no thermal expansion, times Skodje and Truhlar's tunnelling factor for a parabolic barrier. A prefactor is one saddle's rate divided by exp(−barrier/kT), so it includes the zero-point energy, which the barrier leaves out. Every method's rate has r²SCAN's prefactor, in which any other mode within 15 cm⁻¹ of zero counts as 15. The modes are the whole cell's, at the search's settings. A site's share of the time includes its vibrations' free energy, and a rate from the lowest site counts only for that site's share. Only the sites and saddles that matter most were converged at 540 eV, and have their own hybrids and modes. The rest keep the search's energies, moved as those moved on average, though a hybrid can reorder them by a few tenths of an eV. A linear fit of ours, of the hybrids' energies to interatomic distances, then picked any further minima of charge +1 that a hybrid might put under the lowest, and up to three of those were converged too. One was passed over if it lay in another relaxed film, or if its own or a neighbour's undoing showed a gain in r²SCAN, or by that fit one of over half its depth in a hybrid. No value is the fit's. It also picked saddles to converge, where their assumed heights made a hybrid's way across seem too low or too high. A step's free energy is never taken as lower than that of either end. Where unconverged minima more than halved D in that way, the weightiest were converged too. A missed hop would make D too low, and a missed deeper site too high. A real film also has rarer and deeper sites than one cell, and other defects that trap, so fewer defects should move more slowly there. A formation energy has the Fermi level at the same method's conduction edge, with the atoms at rest, counts O from ½O₂ and H from ½H₂, and has Kumagai and Oba's correction for a charge's images, as the mean over the cell's converged structures at that charge. The level is the Fermi level at which the lowest forms that were found at the two charges tie, wherever they lie in the cell. It's counted from that edge, so one in the gap is negative. D at the edge is for the Fermi level at the conduction edge, if the proton freely becomes the cell's lowest hydride or, where that was searched, its lowest hydroxyl beside two trapped electrons, which are assumed not to move. It counts H's own three modes in each. A hydride can in fact hop, which may raise it by several decades where the (+1/−1) level is in the gap, while a lower form at −1 would lower it. In, Ga and Zn count as bonded to O within 2.65, 2.35 and 2.5 Å, and to H within 2.45, 2.2 and 2.25. A bond to O is broken or made if it passes that by 0.15 Å on both sides.", "film's_making": "The film is modelled by 7 cubic, periodic and stoichiometric cells of 168 atoms, with no surface and no hydrogen of their own. A learned potential cooled each from a melt, at 10 K/ps from 1,900 to 700 K, at no pressure. 1 more of this film's cells was dropped for beginning to crystallise. r²SCAN relaxed the cells to zero pressure, though a cube keeps a shear stress of about 1 GPa, and aged them: it put a vacancy (neutral, and +2) or a proton at each O, or a hydride beside each metal atom, relaxed, undid that and relaxed again, and kept any form that was over 0.04 eV lower with no O–O or metal–metal bond. A wider search can still find lower ones. A sputtered or ALD film isn't made so, and its structure may differ.", "known_errors": "In six cells of different compositions, r²SCAN's search went on with more starts at every O and about 70% more hops, but within its limits on which minima it pairs. That moved the barrier by at most 0.04 eV (3%), and D at 300 °C by at most 0.4 of a decade. An anneal by a learned potential, of 32 ps at up to 900 K, then led to a deeper site in two, by 0.12 and 0.18 eV (9 and 15% of the barrier, and about a decade in D), or in all six, by up to 0.5, if changes that span the cell count. In 14 cells the lowest site and the two weightiest saddles were converged again in a cell eight times as large, in r²SCAN at the lower cutoff and with no new search. The heights of 27 saddles moved by 0.12 eV (root mean square; 9% of the mean barrier), and by up to 0.3, while 1 didn't converge. None of those cells was of lowered density. Some of a site's depth in a hybrid may be a gain of the film's that r²SCAN lacks. The remaining tests were of single hops in such films. At the full cutoff and with opposite finite differences, 12 hops' r²SCAN prefactors moved by 0.08 of a decade (root mean square; 20%), but the harmonic approximation itself wasn't tested. At the same structures, 31 r²SCAN barriers differed in VASP by 0.05 eV (root mean square; 6%). Against the RPA at the same structures, 36 barriers of defects with H were on average 12% lower in r²SCAN, and 7 to 8% in HSE06 and DD-PBE0, while HISS's scattered by 12%. For 24 of bare vacancies, the root mean square difference was 5% in HSE06 and DD-PBE0, 10% in r²SCAN and 14% in HISS.", "lab_check": "For H⁺ in crystalline In₂O₃, HSE06's diffusivity at 450 °C was 6 times the measured one, within our bar of 30 times, but its activation energy was 44% (0.21 eV) too high, which misses our bar of 25%. In amorphous InGaZnO₄, HSE06's diffusivity (a geometric mean of eight cells) was off from four measured ones by a factor of 12 (from the logarithms' root mean square), within the bar of 30, being about 12 times too low at 100 °C and 19 times too high at 400. Its activation energy was 54% (0.44 eV) over the slope through those four, which misses the bar of 25%, and the other methods' were 46 to 68% over. The search was widened after the first comparison, in which HSE06 had a factor of 14 and 61%. The four are from one study, by way of a later paper's figure, of films rich in H whose ratio we took to be 1:1:1, and don't lie on one line: deuterium's slope up to 200 °C is 0.89 eV, and H's from 300 °C is 1.29. In crystalline ZnO, where we set no bar as measured slopes disagree, HSE06's diffusivity at 300 °C was about 85 times two measured ones, which traps may lower. Models of films' anneals and transistors' drift that were built on like calculations have missed their tests against measurements.", "cell": {"name": "cell 7", "atoms": "In36 Ga12 Zn24 O96", "side_Å": 12.89, "film's_density_g/cm³": 6.19, "defects_per_cm³": "5e+20"}, "search": "433 relaxations and 380 tried hops (20 of them in the last stage) gave 294 minima and 305 saddles that were kept. Of those, 7 sites and 17 tops were converged at 540 eV and kept, which in r²SCAN at 300 °C have 100% of the defect's time and 41% of the resistance. The main ones are given.", "lowest_sites": [{"site": "O 139 (In2Zn2)", "hydrogen": [{"nearest_O_Å": 0.973, "next_O_Å": 2.11, "between_those_O_Å": 2.91, "nearest_O's_metals": "Zn at 1.92 Å (4 O), Zn at 2.03 Å (5 O), Zn at 2.15 Å (4 O)", "Bader_charge_e": 0.61}], "film's_change": {"furthest_move": "O by 2.29 Å", "move_over_0.5_Å": "4 O, 1 Ga and 2 Zn", "bonds_broken": "5 In–O and 4 Zn–O", "bonds_made": "1 In–O and 4 Zn–O"}, "over_the_lowest_eV": {"r²SCAN": 0.0, "HSE06": 0.0, "DD-PBE0": 0.0, "HISS": 0.06, "HSE06, relaxed": 0.02}, "share_of_the_defect's_time_in_r²SCAN": {"100 °C": "95%", "400 °C": "70%"}, "notes": ["This site came from another search of the cell, and was added once this one had ended. No hop from it or form at −1 about it was tried here, so the long-range barrier and D hold only once it's in equilibrium with the other sites. The lowest way out of it that a search at a single site found was 1.32 eV high in r²SCAN."]}, {"site": "O 142 (Zn3)", "hydrogen": [{"nearest_O_Å": 0.973, "next_O_Å": 1.88, "between_those_O_Å": 2.76, "nearest_O's_metals": "Zn at 1.87 Å (5 O), Zn at 1.96 Å (4 O)", "Bader_charge_e": 0.58}], "film's_change": {"furthest_move": "Zn by 1.11 Å", "move_over_0.5_Å": "1 Zn", "bonds_broken": "1 Zn–O", "bonds_made": "2 Zn–O"}, "over_the_lowest_eV": {"r²SCAN": 0.11, "HSE06": 0.02, "DD-PBE0": 0.01, "HISS": 0.03, "HSE06, relaxed": 0.0}, "share_of_the_defect's_time_in_r²SCAN": {"100 °C": "3%", "400 °C": "15%"}}, {"site": "O 142 (Zn3)", "hydrogen": [{"nearest_O_Å": 0.968, "next_O_Å": 2.09, "between_those_O_Å": 3.06, "nearest_O's_metals": "Zn at 1.88 Å (5 O), Zn at 1.96 Å (4 O)", "Bader_charge_e": 0.58}], "film's_change": {"furthest_move": "Zn by 1.14 Å", "move_over_0.5_Å": "1 Zn", "bonds_broken": "1 Zn–O", "bonds_made": "2 Zn–O"}, "over_the_lowest_eV": {"r²SCAN": 0.15, "HSE06": 0.03, "DD-PBE0": 0.02, "HISS": 0.0, "HSE06, relaxed": 0.02}, "share_of_the_defect's_time_in_r²SCAN": {"100 °C": "1%", "400 °C": "4%"}}], "lowest_way_across_in_r²SCAN": {"steps": 11, "sites": "O 116 (In3Zn), O 92 (InGaZn), O 93 (In2GaZn), O 139 (In2Zn2), O 95 (In4), O 135 (In2Zn2), O 116 (In3Zn)"}, "limiting_steps": [{"step": "the proton moves to another O", "top": "a saddle", "sites": ["In4", "In3Zn"], "H_moves_Å": 2.71, "film's_change": {"furthest_move": "O by 0.82 Å", "move_over_0.5_Å": "1 O and 1 In", "bonds_broken": "1 In–O", "bonds_made": "1 In–O"}, "hydrogen": [{"nearest_O_Å": 1.201, "next_O_Å": 1.25, "between_those_O_Å": 2.44, "nearest_O's_metals": "In at 2.13 Å (5 O), In at 2.15 Å (6 O), In at 2.64 Å (6 O)", "Bader_charge_e": 0.6}], "atoms_within_3.5_Å_of_the_moving_H_xyz": "H 0.00 0.00 0.00; O 0.90 0.77 -0.18; O -0.73 -0.96 0.35; In 1.15 -1.92 0.10; In -0.26 2.46 0.47; O 0.11 1.27 2.37; In -1.47 -1.58 -1.67; In -1.71 0.08 2.19; O -2.23 1.55 0.65; O -1.45 0.37 -2.45; O 1.95 -1.28 1.86; O 0.56 -2.25 -1.93; In 2.14 0.82 2.15; In 2.15 1.79 -1.57; In -2.81 1.45 -1.39", "imaginary_wavenumber_cm⁻¹": 924, "over_the_lowest_site_eV": {"r²SCAN": 1.64, "HSE06": 1.62, "DD-PBE0": 1.62, "HISS": 1.7, "HSE06, relaxed": 1.57}, "prefactor_from_r²SCAN's_lowest_site_THz": {"100 °C": 29000.0, "200 °C": 13000.0, "300 °C": 7900.0, "400 °C": 5700.0}, "share_of_the_network's_resistance_in_r²SCAN": {"100 °C": "6%", "400 °C": "15%"}}, {"step": "the proton moves to another O", "top": "a saddle", "sites": ["In2Zn", "In2Zn2"], "H_moves_Å": 1.69, "film's_change": {"furthest_move": "Zn by 0.68 Å", "move_over_0.5_Å": "1 Zn, 1 In and 2 O", "bonds_broken": "1 In–O and 2 Zn–O", "bonds_made": "1 Zn–O"}, "hydrogen": [{"nearest_O_Å": 1.185, "next_O_Å": 1.25, "between_those_O_Å": 2.42, "nearest_O's_metals": "In at 2.16 Å (6 O), In at 2.18 Å (5 O), Zn at 2.39 Å (4 O), Zn at 2.43 Å (5 O)", "Bader_charge_e": 0.6}], "atoms_within_3.5_Å_of_the_moving_H_xyz": "H 0.00 0.00 0.00; O 0.87 0.61 -0.52; O -0.81 -0.88 0.37; Zn -0.22 -1.31 -1.45; Zn -0.24 2.04 1.09; In 2.30 0.02 1.01; O -2.11 1.51 0.72; O 1.06 1.26 2.30; O 1.74 -2.02 1.10; In -0.27 -2.29 1.90; In -2.89 -0.57 0.86; In 2.11 0.59 -2.30; O 1.35 -2.02 -2.23; O -1.62 -1.41 -2.65; O -0.20 3.48 -0.30", "imaginary_wavenumber_cm⁻¹": 890, "over_the_lowest_site_eV": {"r²SCAN": 1.43, "HSE06": 1.45, "DD-PBE0": 1.46, "HISS": 1.62, "HSE06, relaxed": 1.43}, "prefactor_from_r²SCAN's_lowest_site_THz": {"100 °C": 5100.0, "200 °C": 2600.0, "300 °C": 1700.0, "400 °C": 1300.0}, "share_of_the_network's_resistance_in_r²SCAN": {"100 °C": "14%", "400 °C": "3%"}}, {"step": "the proton turns on its O", "top": "a saddle", "sites": ["In2Zn2"], "H_moves_Å": 1.26, "film's_change": {"furthest_move": "O by 0.67 Å", "move_over_0.5_Å": "1 O", "bonds_broken": "1 Zn–O", "bonds_made": "1 In–O"}, "hydrogen": [{"nearest_O_Å": 0.969, "next_O_Å": 2.19, "between_those_O_Å": 2.78, "nearest_O's_metals": "In at 2.11 Å (5 O), In at 2.20 Å (5 O)", "Bader_charge_e": 0.58}], "atoms_within_3.5_Å_of_the_moving_H_xyz": "H 0.00 0.00 0.00; O 0.97 0.04 -0.03; O -0.94 -1.63 1.13; Zn -0.31 -2.16 -0.56; Zn -0.41 1.32 1.85; O -2.23 0.78 1.37; O -0.31 2.70 0.36; In 2.05 -0.11 -1.83; In 2.16 -0.75 1.64; O -2.35 0.73 -1.59; O 0.96 0.51 2.92; O 1.09 1.99 -2.23; In -0.96 2.49 -1.90; O -1.67 -2.16 -1.89; In 1.73 2.83 -0.35; O 1.22 -2.72 -1.54; Ga -3.01 1.70 -0.02", "imaginary_wavenumber_cm⁻¹": 112, "over_the_lowest_site_eV": {"r²SCAN": 1.31, "HSE06": 1.32, "DD-PBE0": 1.31, "HISS": 1.38, "HSE06, relaxed": 1.29}, "prefactor_from_r²SCAN's_lowest_site_THz": {"100 °C": 190.0, "200 °C": 210.0, "300 °C": 220.0, "400 °C": 230.0}, "share_of_the_network's_resistance_in_r²SCAN": {"100 °C": "14%", "400 °C": "3%"}}, {"step": "the proton moves to another O", "top": "a saddle", "sites": ["In2Zn2", "In3Zn"], "H_moves_Å": 1.05, "film's_change": {"furthest_move": "Zn by 0.74 Å", "move_over_0.5_Å": "1 Zn and 2 O", "bonds_broken": "1 In–O", "bonds_made": "1 Zn–O"}, "hydrogen": [{"nearest_O_Å": 1.21, "next_O_Å": 1.26, "between_those_O_Å": 2.42, "nearest_O's_metals": "Zn at 2.01 Å (4 O), In at 2.17 Å (5 O), In at 2.31 Å (6 O)", "Bader_charge_e": 0.6}], "atoms_within_3.5_Å_of_the_moving_H_xyz": "H 0.00 0.00 0.00; O 0.82 0.77 -0.46; O -0.48 -0.85 0.79; In 1.36 0.18 1.71; Zn -0.23 1.42 -2.05; O -0.88 -1.19 -2.15; In -0.28 -2.56 -0.72; Zn -1.59 -0.06 2.17; In 2.25 -0.28 -1.71; O -0.19 1.45 2.53; O -2.14 1.26 -1.97; O 2.68 -1.33 1.09; O -1.08 3.04 0.06; O 1.78 -2.34 -1.52; In -2.89 -0.87 -1.75", "imaginary_wavenumber_cm⁻¹": 992, "over_the_lowest_site_eV": {"r²SCAN": 1.39, "HSE06": 1.38, "DD-PBE0": 1.38, "HISS": 1.49, "HSE06, relaxed": 1.35}, "prefactor_from_r²SCAN's_lowest_site_THz": {"100 °C": 760.0, "200 °C": 330.0, "300 °C": 200.0, "400 °C": 140.0}, "share_of_the_network's_resistance_in_r²SCAN": {"100 °C": "4%", "400 °C": "2%"}, "sets_the_barrier_in": ["r²SCAN", "HSE06", "DD-PBE0", "HISS", "HSE06, relaxed"]}], "long-range_barrier_eV": {"r²SCAN": 1.39, "HSE06": 1.38, "DD-PBE0": 1.38, "HISS": 1.49, "HSE06, relaxed": 1.35}, "its_range_across_methods": {"eV": 0.14, "percent_of_their_mean": 10}, "that_barrier_plus_the_lowest_site's_formation_energy_eV": {"r²SCAN": -0.12, "HSE06": 0.04, "DD-PBE0": 0.38, "HISS": 0.42, "HSE06, relaxed": 0.09}, "level_(+1/−1)_between_the_lowest_forms,_with_H⁻_alone_at_−1,_from_the_conduction_edge_eV": {"r²SCAN": 1.05, "HSE06": 0.91, "DD-PBE0": 0.56, "HISS": 0.55, "HSE06, relaxed": 0.87}, "that_level_with_the_lower_of_H⁻_and_a_hydroxyl_beside_two_trapped_electrons_eV": {"r²SCAN": 0.87, "HSE06": 0.66, "DD-PBE0": 0.33, "HISS": 0.36, "HSE06, relaxed": 0.62}, "methods_agree_on_that_one's_sign": true, "note_on_it": "In r²SCAN it rests on a shallow trap, whose electrons the band may take in a larger cell.", "diffusivity": {"100 °C": {"log10_of_D_in_cm²/s": {"r²SCAN": -18.8, "HSE06": -18.6, "DD-PBE0": -18.7, "HISS": -19.4, "HSE06, relaxed": -18.4}, "range_in_decades": 1.0, "log10_of_D_at_the_edge": "the same", "proton's_over_deuteron's_in_r²SCAN": 1.7}, "200 °C": {"log10_of_D_in_cm²/s": {"r²SCAN": -14.9, "HSE06": -14.8, "DD-PBE0": -14.9, "HISS": -15.5, "HSE06, relaxed": -14.7}, "range_in_decades": 0.8, "log10_of_D_at_the_edge": "the same", "proton's_over_deuteron's_in_r²SCAN": 1.7}, "300 °C": {"log10_of_D_in_cm²/s": {"r²SCAN": -12.3, "HSE06": -12.4, "DD-PBE0": -12.4, "HISS": -12.9, "HSE06, relaxed": -12.2}, "range_in_decades": 0.7, "log10_of_D_at_the_edge": "the same", "proton's_over_deuteron's_in_r²SCAN": 1.7}, "400 °C": {"log10_of_D_in_cm²/s": {"r²SCAN": -10.6, "HSE06": -10.6, "DD-PBE0": -10.6, "HISS": -11.0, "HSE06, relaxed": -10.5}, "range_in_decades": 0.5, "log10_of_D_at_the_edge": "the same", "proton's_over_deuteron's_in_r²SCAN": 1.6}}, "Arrhenius_fit_of_D": {"activation_energy_eV": {"r²SCAN": 1.38, "HSE06": 1.33, "DD-PBE0": 1.34, "HISS": 1.39, "HSE06, relaxed": 1.31}, "log10_of_D0_in_cm²/s": {"r²SCAN": -0.2, "HSE06": -0.7, "DD-PBE0": -0.7, "HISS": -0.7, "HSE06, relaxed": -0.7}}, "notes": ["The defect was undone at 85 minima of charge +1, and the film gained under 0.05 eV at each, in r²SCAN."], "run_times": ["rough r²SCAN relaxations of a search, in our DFT code, 23 runs (168 atoms): 27 to 216 s each on 8 vCPUs (AMD EPYC, Intel Xeon).", "rough r²SCAN searches for saddles, from guesses or nudged elastic bands, with their descents, in our DFT code, 111 runs (169 atoms): 29 to 172 s each on one H200.", "rough r²SCAN searches for saddles, from guesses or nudged elastic bands, with their descents, in our DFT code, 9 runs (169 atoms): 42 to 102 s each on one H100.", "rough r²SCAN relaxations of a search, in our DFT code, 64 runs (168 atoms): 8 to 22 s each on one H200.", "rough r²SCAN relaxations of a search, in our DFT code, 4 runs (168 atoms): 11 to 16 s each on one H100.", "rough r²SCAN nudged elastic bands with twice the images, and their saddles and descents, in our DFT code (169 atoms): 68 s on one H200.", "rough r²SCAN searches for saddles, from guesses or nudged elastic bands, with their descents, in our DFT code, 20 runs (169 atoms): 85 to 710 s each on 8 vCPUs (AMD EPYC, Intel Xeon).", "r²SCAN relaxation and single point, in our DFT code, 6 runs (169 atoms): 13 to 17 s each on one H200.", "single points in HSE06, DD-PBE0, HISS, with the search for lower states, in our DFT code, 16 runs (169 atoms): 38 to 58 s each on one H200.", "HSE06 relaxation and single point, in our DFT code, 6 runs (169 atoms): 23 to 38 s each on one H200.", "the whole cell's rough r²SCAN force constants, by finite differences, in our DFT code, 17 runs (169 atoms): 132 to 190 s each on one H200.", "single points in HSE06, DD-PBE0, HISS, with the search for lower states, in our DFT code, 10 runs (168 to 169 atoms): 39 to 58 s each on one H100.", "r²SCAN saddle search and single point, in our DFT code, 11 runs (169 atoms): 14 to 24 s each on one H200.", "HSE06 saddle search and single point, in our DFT code, 11 runs (169 atoms): 29 to 51 s each on one H200.", "the molecule H₂ in each method, in our DFT code (2 atoms): 46 s on one H200.", "r²SCAN saddle search and single point, in our DFT code, 6 runs (169 atoms): 321 to 397 s each on 8 vCPUs (Intel Xeon).", "HSE06 saddle search and single point, in our DFT code, 6 runs (169 atoms): 33 to 72 s each on one H100.", "the whole cell's rough r²SCAN force constants, by finite differences, in our DFT code, 7 runs (169 atoms): 144 to 171 s each on one H100.", "r²SCAN relaxation and single point, in our DFT code, 3 runs (168 to 169 atoms): 17 to 21 s each on one H100.", "HSE06 relaxation and single point, in our DFT code (169 atoms): 26 s on one H100."]}